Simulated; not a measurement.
{"formula": "Cs3Pb2Br9", "space_group": "P-3m1", "property": "Bader charges", "method": {"name": "r²SCAN+rVV10, with Bader's analysis of the density", "program": "our DFT code", "known_error": "In our tests on over 100 crystals, our DFT code's and VASP's mean charges of an element differed by 0.01 e in the median, and by about 0.3 e at most, in perchlorates, where our DFT code's match a calculation with all the electrons."}, "notes": ["A Bader charge is not an oxidation state: in a salt it's usually smaller, and in an alloy it also counts how the atoms share the space.", "Our own script averages the atoms' charges, and gives any maximum of the density on a bond between two like atoms of a non-metal or metalloid to those atoms.", "Electrons between the atoms, as in an electride, count as an atom's unless the density has a maximum there.", "The values leave out spin–orbit coupling."], "caution": "The crystal's structure or ground state is in some doubt; see the notes after the results.", "values": {"mean_charges_e": {"Cs": 0.87, "Pb": 1.26, "Br": -0.57}, "mean_basin_volumes_Å3": {"Cs": 39.9, "Pb": 20.9, "Br": 39.1}}, "structure": {"cell": {"a": 7.831, "c": 9.661}, "sites": [["Cs", "1a", 0, 0, 0], ["Cs", "2d", "1/3", "2/3", 0.3413], ["Pb", "2d", "1/3", "2/3", 0.8112], ["Br", "3e", 0.5, 0, 0], ["Br", "6i", 0.1627, 0.8373, 0.6612]], "relaxed_in": "r²SCAN+rVV10", "starting_structure": "a calculated one from the Alexandria database"}, "ground_state": {"method": "r²SCAN+rVV10", "program": "our DFT code", "energy_above_hull_meV_per_atom": 25, "magnetic_order": "none"}, "notes_on_the_results": {"notes": ["The remaining notes are on the crystal's structure and ground state.", "The ground state's bands, in r²SCAN+rVV10, touch or overlap only slightly, and that functional can close a real gap."]}, "run_times": {"this_property": ["Our DFT code, r²SCAN+rVV10 single point with Bader charges (14 atoms, 240 k-points): 11 s on 16 vCPUs (AMD EPYC)."]}}